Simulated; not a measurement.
{"material": "Ni(001) on Y₂O₃(110) (bixbyite structure)", "family": "metal films on oxides and halides", "design": {"metal": "Ni(001)", "substrate": "Y2O3(110)"}, "interface": "Ni(001) on Y₂O₃(110) (bixbyite structure)", "metal_structure": "fcc", "model": "A clean film on a clean face, at 0 K. It is strained to a common cell with at least six of its atoms to a layer, and never to a smaller one or a multiple of that, even where the two lattices match, so it usually meets the face at many different sites. The work of adhesion is the work to part them, or twice the metal's surface energy if that is less. The contact angle follows from it by the Young–Dupré equation.", "method": "r²SCAN+rVV10 with PAW at 450 eV, in the DFT code. The learned potential PET-MAD searched for the face's reconstruction and the film's placing, and DFT relaxed the lowest that it found, with the ceramic's lower half held and the film's outer layers rigid. There is no dipole correction. Each material's crystal and surface energy, and an insulator's band edges, were calculated once beforehand, and aren't among this design's timed runs.", "check_against_measurements": {"summary": "The work of adhesion was compared with published wetting, mostly read at second hand (Harding 1970, Ogino 1973, Li 1992, Gladkikh 2015, and others). Nearly all is of liquid drops, whose works were divided by 0.78, the median ratio of the liquids' measured tensions to the calculated surface energies. On 46 pairs, changes were 0.73 J/m² off, against 0.84 for predicting none, but changes of substrate alone were no better than predicting none, and Fe, Co and Ni on silica came out about 1 J/m² too low. So the least change is supported only for a change of metal. A single contact angle, fitted to all pairs, does better, at 0.60. Pairs that reacted in the laboratory were left out, though some are allowed here, such as Ti on MgO. The angle was not scored, and the height and the barrier are unchecked. Three pairs that were found later, on Y₂O₃ and BaTiO₃, were missed by 0.4 to 0.6 J/m², and leave those figures nearly as they are. Only 16 of the listed crystals were compared, so the rest are unchecked, as are films of Sb, Bi and compounds.", "properties": {"work of adhesion": {"bar": "missed, with an error in a change of 0.73 J/m² where at most 0.45 was allowed, and 73% of signs right where 80% were needed", "least_change_taken_as_resolved": "0.8 J/m²"}}, "failed": {"a work of adhesion's change between two substrates": "an error in a change of 0.68 J/m², against a bar of 0.45 and 0.60 for predicting no change"}}, "known_limit": "The work to part is the strained film's, while the metal's surface energy is the unstrained one. The contact angle, the cap on the work of adhesion and any interface energy therefore mix the two, and may be biased where the strain changes the film's area by over 5%, as it does in this cell. The size of that bias wasn't calculated.", "warnings": ["To fit the cell, the film is strained by over 7% in one direction, far more than a thick film would hold. The work to part is that strained film's, while the metal's surface energy, which sets the contact angle and caps the work of adhesion, is the unstrained one.", "The pair was screened for reactions by a potential with no spin, which can miss this metal's."], "work_of_adhesion_J_per_m2": 1.66, "work_to_part_J_per_m2": 1.66, "work_to_part_before_sides_relax_J_per_m2": 2.13, "work_to_part_by_PET_MAD_J_per_m2": 1.36, "given_back_as_sides_relax_J_per_m2": {"film": 0.29, "ceramic": 0.17}, "contact_angle_degrees": 115, "metal_surface_energy_J_per_m2": 2.91, "ceramic_surface_energy_mean_of_both_faces_J_per_m2": 1.51, "first_layer_above_highest_ceramic_atom_angstrom": 1.92, "first_layer_to_nearest_ceramic_atom": {"Ni–O": {"least_angstrom": 1.92, "mean_angstrom": 2.56, "film_atoms": 12, "film_atoms_near_the_least": 6, "near_means_within_angstrom": 0.35}, "Ni–Y": {"least_angstrom": 2.66, "mean_angstrom": 2.89, "film_atoms": 12, "film_atoms_near_the_least": 11, "near_means_within_angstrom": 0.35}}, "in_the_top_angstrom_of_a_cell_of_the_bare_face": "6 O and 4 Y", "area_angstrom2": 79.2, "film_principal_strains": [0.0794, 0.0177], "angle_as_laid_between_film_shortest_in_plane_bond_and_face_shortest_repeat_degrees": 35.3, "k_mesh": [3, 3, 1], "electron_barrier_with_HSE06_edges_eV": 2.26, "ceramic_HSE06_gap_on_its_mesh_eV": 5.69, "barrier_range_over_the_middle_atoms_eV": 0.31, "barrier_definition": "The bulk's HSE06 conduction edge, lined up on the electrostatic potential at the slab's middle atoms, less the slab's r²SCAN+rVV10 Fermi level. The range is the span of those atoms' line-ups. That span is between single sites of a thin, relaxed slab, and isn't the mean's error. In 173 test designs the innermost atoms alone moved the mean by at most about 0.25 eV.", "bulk_HSE06_and_r2SCAN_edges_seconds_on_16_CPUs": 275, "structure_relaxed_by_PET_MAD": {"cell_angstrom": [[-3.055, 8.641, 0.0], [-9.165, 0.0, 0.0], [0.0, 0.0, 31.398]], "elements": ["O", "Y", "O", "O", "Y", "Y", "O", "O", "Y", "O", "Y", "O", "O", "O", "Y", "Y", "O", "O", "O", "Y", "O", "Y", "O", "O", "Y", "Y", "O", "O", "Y", "O", "Y", "O", "O", "O", "Y", "Y", "O", "O", "O", "Y", "O", "Y", "O", "O", "Y", "Y", "O", "O", "Y", "O", "Y", "O", "O", "O", "Y", "Y", "O", "O", "O", "Y", "O", "Y", "O", "O", "Y", "Y", "O", "O", "Y", "O", "Y", "O", "O", "O", "Y", "Y", "O", "O", "O", "Y", "Ni", "Ni", "Ni", "Ni", "Ni", "Ni", "Ni", "Ni", "Ni", "Ni", "Ni", "Ni", "Ni", "Ni", "Ni", "Ni", "Ni", "Ni", "Ni", "Ni", "Ni", "Ni", "Ni", "Ni", "Ni", "Ni", "Ni", "Ni", "Ni", "Ni", "Ni", "Ni", "Ni", "Ni", "Ni", "Ni", "Ni", "Ni", "Ni", "Ni", "Ni", "Ni", "Ni", "Ni", "Ni", "Ni", "Ni", "Ni"], "positions_angstrom": [[-3.92, 4.39, 5.5], [-7.374, 8.434, 5.7], [-6.876, 6.312, 5.565], [-9.703, 2.736, 5.732], [-4.6, 6.423, 5.876], [-7.662, 2.129, 5.909], [-5.504, 1.663, 5.784], [-2.401, 6.682, 6.081], [-1.822, 4.477, 6.059], [-5.33, 8.624, 6.123], [-4.784, 3.307, 7.224], [-8.303, 0.817, 7.447], [-8.297, 7.821, 7.514], [-7.094, 3.423, 7.501], [-7.466, 5.655, 7.609], [-1.335, 1.385, 7.526], [-9.658, 5.267, 7.75], [-5.146, 5.54, 7.792], [-2.595, 3.245, 7.749], [-10.524, 7.386, 7.859], [-2.322, 0.101, 9.156], [-7.428, 2.013, 9.287], [-5.114, 2.201, 9.238], [-2.597, 6.333, 9.424], [-4.58, 0.002, 9.524], [-1.542, 4.313, 9.504], [-9.64, 2.306, 9.548], [-7.107, 6.431, 9.734], [-4.792, 6.62, 9.734], [-9.907, 8.563, 9.817], [-1.72, 1.218, 11.097], [-9.642, 5.394, 11.198], [-7.105, 3.055, 11.22], [-2.582, 3.374, 11.29], [-10.891, 7.281, 11.364], [-4.781, 2.96, 11.364], [-5.115, 5.175, 11.445], [-3.914, 0.801, 11.519], [-3.914, 7.835, 11.528], [-7.44, 5.26, 11.606], [-6.954, 0.003, 12.945], [-10.494, 4.18, 12.988], [-0.712, 1.922, 13.002], [-6.842, 6.795, 13.184], [-7.633, 2.163, 13.257], [-4.582, 6.478, 13.231], [-2.331, 6.158, 13.33], [-5.373, 2.387, 13.481], [-4.766, 0.135, 13.505], [-8.31, 4.318, 13.594], [-10.885, 7.703, 14.866], [-5.261, 5.134, 14.973], [-2.192, 3.506, 14.952], [-4.055, 7.782, 15.048], [-1.331, 1.35, 15.089], [-7.444, 5.681, 15.14], [-3.534, 0.925, 15.259], [-8.162, 1.273, 15.307], [-8.69, 7.565, 15.333], [-4.379, 3.094, 15.321], [-8.407, 4.4, 16.762], [-4.402, 6.338, 16.754], [-11.236, 6.498, 16.715], [-5.624, 2.044, 16.92], [-1.51, 4.303, 16.976], [-7.672, 8.63, 17.091], [-6.583, 6.637, 17.125], [-1.027, 2.09, 17.22], [-7.828, 2.269, 17.312], [-3.748, 4.258, 17.258], [-7.838, 5.52, 18.671], [-3.643, 1.131, 18.857], [-4.021, 7.271, 18.802], [-8.729, 7.619, 18.79], [-4.72, 3.056, 18.738], [-10.906, 7.225, 18.791], [-8.274, 0.785, 18.882], [-10.072, 5.103, 18.996], [-6.875, 3.486, 19.072], [-1.407, 0.81, 18.97], [-13.693, 13.858, 20.78], [-11.638, 12.666, 21.121], [-9.624, 11.418, 20.839], [-17.229, 13.389, 21.121], [-15.182, 11.972, 21.123], [-13.138, 10.638, 21.274], [-11.063, 9.419, 20.765], [-11.806, 16.463, 20.701], [-10.0, 14.881, 21.216], [-16.488, 9.815, 20.756], [-14.724, 8.306, 21.227], [-16.041, 15.409, 20.674], [-13.87, 15.985, 22.275], [-11.934, 14.577, 22.502], [-9.844, 13.043, 22.633], [-17.394, 15.214, 22.667], [-15.361, 13.902, 22.505], [-13.396, 12.432, 22.665], [-11.274, 10.884, 22.627], [-9.302, 9.488, 22.422], [-7.372, 8.078, 22.617], [-17.008, 11.534, 22.53], [-14.956, 10.169, 22.63], [-12.79, 8.68, 22.498], [-13.642, 14.156, 24.164], [-11.605, 12.716, 24.164], [-9.568, 11.276, 24.164], [-17.206, 13.436, 24.164], [-15.169, 11.996, 24.164], [-13.132, 10.556, 24.164], [-11.096, 9.115, 24.164], [-12.114, 16.316, 24.164], [-10.077, 14.876, 24.164], [-16.697, 9.835, 24.164], [-14.66, 8.395, 24.164], [-15.678, 15.596, 24.164], [-13.896, 15.956, 25.898], [-11.859, 14.516, 25.898], [-9.823, 13.076, 25.898], [-17.46, 15.236, 25.898], [-15.424, 13.796, 25.898], [-13.387, 12.356, 25.898], [-11.35, 10.916, 25.898], [-9.314, 9.476, 25.898], [-7.277, 8.035, 25.898], [-16.951, 11.636, 25.898], [-14.914, 10.196, 25.898], [-12.878, 8.755, 25.898]]}, "structure_relaxed_by_DFT": {"cell_angstrom": [[-3.055, 8.641, 0.0], [-9.165, 0.0, 0.0], [0.0, 0.0, 31.398]], "elements": ["O", "Y", "O", "O", "Y", "Y", "O", "O", "Y", "O", "Y", "O", "O", "O", "Y", "Y", "O", "O", "O", "Y", "O", "Y", "O", "O", "Y", "Y", "O", "O", "Y", "O", "Y", "O", "O", "O", "Y", "Y", "O", "O", "O", "Y", "O", "Y", "O", "O", "Y", "Y", "O", "O", "Y", "O", "Y", "O", "O", "O", "Y", "Y", "O", "O", "O", "Y", "O", "Y", "O", "O", "Y", "Y", "O", "O", "Y", "O", "Y", "O", "O", "O", "Y", "Y", "O", "O", "O", "Y", "Ni", "Ni", "Ni", "Ni", "Ni", "Ni", "Ni", "Ni", "Ni", "Ni", "Ni", "Ni", "Ni", "Ni", "Ni", "Ni", "Ni", "Ni", "Ni", "Ni", "Ni", "Ni", "Ni", "Ni", "Ni", "Ni", "Ni", "Ni", "Ni", "Ni", "Ni", "Ni", "Ni", "Ni", "Ni", "Ni", "Ni", "Ni", "Ni", "Ni", "Ni", "Ni", "Ni", "Ni", "Ni", "Ni", "Ni", "Ni"], "positions_angstrom": [[-3.92, 4.39, 5.5], [-7.374, 8.434, 5.7], [-6.876, 6.312, 5.565], [-9.703, 2.736, 5.732], [-4.6, 6.423, 5.876], [-7.662, 2.129, 5.909], [-5.504, 1.663, 5.784], [-2.401, 6.682, 6.081], [-1.822, 4.477, 6.059], [-5.33, 8.624, 6.123], [-4.784, 3.307, 7.224], [-8.303, 0.817, 7.447], [-8.297, 7.821, 7.514], [-7.094, 3.423, 7.501], [-7.466, 5.655, 7.609], [-1.335, 1.385, 7.526], [-9.658, 5.267, 7.75], [-5.146, 5.54, 7.792], [-2.595, 3.245, 7.749], [-10.524, 7.386, 7.859], [-2.322, 0.101, 9.156], [-7.428, 2.013, 9.287], [-5.114, 2.201, 9.238], [-2.597, 6.333, 9.424], [-4.58, 0.002, 9.524], [-1.542, 4.313, 9.504], [-9.64, 2.306, 9.548], [-7.107, 6.431, 9.734], [-4.792, 6.62, 9.734], [-9.907, 8.563, 9.817], [-1.72, 1.218, 11.097], [-9.642, 5.394, 11.198], [-7.105, 3.055, 11.22], [-2.582, 3.374, 11.29], [-10.891, 7.281, 11.364], [-4.781, 2.96, 11.364], [-5.115, 5.175, 11.445], [-3.914, 0.801, 11.519], [-3.914, 7.835, 11.528], [-7.44, 5.26, 11.606], [-6.96, 0.009, 12.926], [-10.493, 4.181, 12.98], [-0.71, 1.925, 12.988], [-6.843, 6.8, 13.168], [-7.634, 2.167, 13.252], [-4.583, 6.48, 13.223], [-2.332, 6.158, 13.315], [-5.376, 2.387, 13.47], [-4.773, 0.138, 13.498], [-8.309, 4.319, 13.578], [-10.891, 7.712, 14.844], [-5.261, 5.128, 14.948], [-2.194, 3.506, 14.933], [-4.056, 7.788, 15.026], [-1.329, 1.354, 15.074], [-7.446, 5.692, 15.118], [-3.533, 0.932, 15.23], [-8.167, 1.274, 15.288], [-8.699, 7.569, 15.304], [-4.376, 3.092, 15.308], [-8.41, 4.411, 16.721], [-4.403, 6.335, 16.719], [-11.238, 6.481, 16.663], [-5.63, 2.051, 16.895], [-1.51, 4.297, 16.963], [-7.675, 8.636, 17.065], [-6.581, 6.643, 17.078], [-1.024, 2.096, 17.19], [-7.836, 2.278, 17.297], [-3.756, 4.253, 17.246], [-7.832, 5.542, 18.615], [-3.637, 1.144, 18.791], [-4.011, 7.287, 18.733], [-8.742, 7.615, 18.733], [-4.736, 3.05, 18.71], [-10.903, 7.226, 18.709], [-8.272, 0.764, 18.829], [-10.049, 5.121, 18.951], [-6.892, 3.494, 19.042], [-1.409, 0.8, 18.912], [-13.672, 13.902, 20.779], [-11.626, 12.646, 21.082], [-9.599, 11.35, 20.857], [-17.198, 13.402, 21.137], [-15.17, 12.001, 21.134], [-13.162, 10.623, 21.252], [-11.086, 9.376, 20.773], [-11.837, 16.423, 20.713], [-9.973, 14.879, 21.191], [-16.525, 9.799, 20.77], [-14.706, 8.34, 21.23], [-16.028, 15.437, 20.668], [-13.873, 15.964, 22.297], [-11.893, 14.554, 22.495], [-9.832, 13.027, 22.614], [-17.38, 15.23, 22.676], [-15.348, 13.904, 22.532], [-13.362, 12.444, 22.664], [-11.29, 10.892, 22.631], [-9.302, 9.471, 22.458], [-7.35, 8.059, 22.628], [-17.001, 11.533, 22.534], [-14.971, 10.185, 22.633], [-12.795, 8.691, 22.511], [-13.633, 14.155, 24.224], [-11.596, 12.714, 24.224], [-9.56, 11.274, 24.224], [-17.197, 13.434, 24.224], [-15.16, 11.994, 24.224], [-13.124, 10.554, 24.224], [-11.087, 9.114, 24.224], [-12.105, 16.315, 24.224], [-10.069, 14.875, 24.224], [-16.688, 9.834, 24.224], [-14.651, 8.394, 24.224], [-15.67, 15.595, 24.224], [-13.888, 15.955, 25.957], [-11.851, 14.515, 25.957], [-9.814, 13.074, 25.957], [-17.452, 15.235, 25.957], [-15.415, 13.795, 25.957], [-13.378, 12.354, 25.957], [-11.342, 10.914, 25.957], [-9.305, 9.474, 25.957], [-7.268, 8.034, 25.957], [-16.943, 11.634, 25.957], [-14.906, 10.194, 25.957], [-12.869, 8.754, 25.957]]}, "run_times": ["search of a film's placings with PET-MAD (128 atoms): 100 s on 16 vCPUs (AMD EPYC).", "r²SCAN+rVV10 relaxation of a slab (128 atoms): 1,071 s on 60 vCPUs (Intel Xeon).", "r²SCAN+rVV10 relaxation of a slab, 4 runs (48 to 80 atoms): 101 to 2,217 s each on 16 vCPUs (AMD EPYC, Intel Xeon).", "r²SCAN+rVV10 levels of a slab (128 atoms): 295 s on 60 vCPUs (Intel Xeon)."]}